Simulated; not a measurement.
{"formula": "K5H4Cl", "space_group": "R-3m", "property": "orbital make-up of the electronic states", "method": {"name": "r²SCAN, with Löwdin's projections of the states", "program": "our DFT code", "known_error": "In our tests on 61 crystals, our DFT code and VASP agreed within 0.05 eV on a centre and 1 point on a share nine times in ten, but another choice of orbitals often changes a share by 10 to 60% of itself, and typically moves a centre by 0.1 eV, or by 0.3 for an early metal's d and 0.7 for a metal's p."}, "notes": ["Our DFT code projects the states on free atoms' orbitals, made orthogonal by Löwdin's method, and our own script averages over energy, so counts and shares are approximate.", "A shell's centre is the mean energy of the middle 80% of its filled states, over all its element's atoms, and its marks are the means around their 10% and 90% points. Its count includes its share of the bonds, so a formally empty shell has one too.", "Energies are from the valence-band top, and states are counted down to −12 eV, or −17 for K 3p and Cl 3p. A shell may have gaps between its marks, so its centre is a mean and needn't be a level. Weight in a distant band can pull a mark far out, and the centre too.", "The shares of the highest filled and the lowest empty state are means over any states that are degenerate with them. Those within 0.3 eV can differ, since a flatter band nearby can outweigh that state.", "The remaining notes are on the crystal's structure and ground state.", "The gap in r²SCAN is typically 20 to 30% too narrow, by our tests."], "caution": "Some of these results are doubtful; see the notes after them.", "structure": {"cell": {"a": 4.107, "c": 50.393}, "sites": [["K", "3a", 0, 0, 0], ["K", "6c", 0, 0, 0.2055], ["K", "6c", 0, 0, 0.3972], ["H", "6c", 0, 0, 0.0958], ["H", "6c", 0, 0, 0.3014], ["Cl", "3b", 0, 0, 0.5]], "relaxed_in": "r²SCAN", "starting_structure": "a calculated one from the Alexandria database"}, "values": {"filled_shells": {"K 3p": {"electrons_per_atom": 6.0, "centre_eV": -12.81, "lower_mark_eV": -13.0, "upper_mark_eV": -12.7}, "H 1s": {"electrons_per_atom": 1.6, "centre_eV": -0.22, "lower_mark_eV": -0.7, "upper_mark_eV": 0.0}, "Cl 3p": {"electrons_per_atom": 5.8, "centre_eV": -2.29, "lower_mark_eV": -2.6, "upper_mark_eV": -1.9}}, "shares_within_0.3_eV_of_the_valence_band_top_percent": {"H 1s": 89, "the rest": 11}, "shares_within_0.3_eV_of_the_conduction_band_bottom_percent": {"H 1s": 2, "the rest": 97}, "shares_of_the_highest_filled_state_percent": {"H 1s": 93, "the rest": 6}, "shares_of_the_lowest_empty_state_percent": {"H 1s": 1, "the rest": 99}}, "ground_state": {"method": "r²SCAN", "program": "our DFT code", "energy_above_hull_meV_per_atom": 10, "magnetic_order": "none"}, "notes_on_the_results": {"notes": ["The highest energy at which K 3p holds most of the states is −12.49 eV, and the next band begins 9.70 eV above that.", "The rest of the states lies in shells that aren't named, such as most elements' outer s, or in no orbital, as between the atoms. At the conduction-band bottom it is so large that the named shells are a poor description. Most metals' empty p shells aren't projected on, so their neighbours' counts and shares take in part of that weight."]}, "run_times": {"this_property": ["Our DFT code, r²SCAN single point with density of states (10 atoms, 7×7×7 k-mesh, 16×16×16 k-mesh for the density of states): 44 s on 16 vCPUs (Intel Xeon)."]}}